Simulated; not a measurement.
{"property": "capture of carriers at a defect's level", "host": "wurtzite BeO", "formula": "BeO", "space_group": "P6_3mc", "defect": "a vacancy of O", "symbol": "v_O", "level": "(-2/-3)", "series": ["Capture at the levels of v_O in wurtzite BeO", "Capture at the (-2/-3) level of v_O in wurtzite BeO, alone and with a neighbouring defect", "Capture at the (-2/-3) level of defects on a site of O in wurtzite BeO", "Capture at the (-2/-3) level of a vacancy on an anion's site, in several hosts"], "method": "Every value is calculated by DFT, and not measured, in our plane-wave PAW DFT code. Each is under its method's name: the screened hybrid HSE06; DD-r²SCAN, which is r²SCAN with a share of 1/ε∞ = 0.338 of unscreened exact exchange; the middle-range hybrid HISS; or plain r²SCAN, whose gap is too narrow. The cell has 224 sites, on r²SCAN's lattice, with one mean-value k-point and smooth cutoffs centred on 510 eV (HSE06 and HISS) and 540 eV (DD-r²SCAN and r²SCAN). Each charge's start came from a search of many sites, shapes and spins in r²SCAN and HSE06, on an earlier build. HSE06 relaxed those starts. To find two states that a downhill path joins, one charge's structure is then given the other charge and relaxed. Each method relaxed both states at those spins, and followed each along the line through the minima, with closed shells kept unpolarised. Lower electronic states were searched for at both minima's structures, and not at the other points. The points take a looser SCF tolerance than the default, which moved a test's energy by under 0.2 meV. Where the carrier leaves its orbital on the defect, the difference of the two curves is extended as a straight line. Levels have Kumagai and Oba's correction (Phys. Rev. B 89, 195205), and count from that method's own band edges. The ions beyond the cell are added, as a second vibration that a point charge displaces, to the relaxation energies, Huang–Rhys factors, light, barriers and cross-sections. Cross-sections follow Alkauskas, Yan and Van de Walle (Phys. Rev. B 90, 075202), on each method's anharmonic curves. All take HSE06's electron–phonon coupling with the bands within 26 meV of the edge, uncorrected for the cell's charge, and a point charge's Sommerfeld factor at HSE06's harmonic mean mass. That analysis is by our own code. There is no spin–orbit coupling, dispersion term, vibrational entropy or narrowing of the gap by vibrations.", "lab_check": {"result": "This kind missed most of the marks that were set before it was compared with measurements. Only its levels passed. The figures are HSE06's, mostly for Si, Ge and GaN, and no gate oxide or silicon nitride was checked.", "levels": "Passed in HSE06 and DD-r²SCAN, and missed in the other two. 55 of 57 were found, and missed by 0.13 eV on average (10% of the gap), and by up to 0.67. DD-r²SCAN's missed by 0.13, HISS's by 0.18 and r²SCAN's by 0.28. Differences within a host missed by 0.14 eV, which is 90% of their mean size, though those over 0.2 eV had the right sign in 93% of pairs. The only three in oxides (Ga₂O₃ and ZnO) were all about 0.4 eV too shallow (34 to 71% of their depth). HSE06's gaps of GaN and AlN are 8% too narrow, and the other hybrids' 5 to 16% too wide. Oxides' gaps may be further off.", "relaxation_energies": "Missed. 20 were too large by 0.17 eV on average (53% of the measured mean), as an offset and not a factor, and the other hybrids' were larger still. In GaN about 0.07 eV of that comes from how the measured ones are defined. Changes within a host were good to 28%, and those over 0.1 eV had the right sign in 96% of pairs. Ten phonon energies were 37% too low, largely as they leave out the ions beyond the cell.", "light": "Missed. All 16 energies were too low, by 0.45 eV on average (17%; DD-r²SCAN's missed by 12% and HISS's by 11%) and by up to 1.3 in ZnO, though changes over 0.2 eV within a host all had the right sign. Ten widths in GaN were within 11% on average, but their order was unreliable.", "cross_sections": "Missed badly. 30 of 44 got a value. The 16 that release under three times their relaxation energy were off by a median factor of 10, and by up to 10⁵. The other 14 were off by a median factor of about 6,000, and by up to 10¹⁰ or more, nearly all too low, as were all 7 at attractive centres.", "barriers": "Missed. The cross-sections' own had a value for only 11, which missed by 0.02 eV on average, or as much as their size. Of the 16 classical barriers on the curves, 8 were under 0.1 eV, and the rest were 0.12 to 2.3 eV. So a high barrier or a small cross-section here doesn't show that the real capture is slow."}, "known_error": "A random sample, of 69 levels of 25 defects, was repeated in HSE06 in a cell about twice as large, at one k-point. In gaps over 2 eV the levels moved by 0.3% of the gap on average, the relaxation energies by 1.5% of their mean and the barriers by 5% of theirs. In narrower gaps those were 1.3%, 7% and 27%, the last mostly in a few cases. Cross-sections typically moved under twofold, but at worst by over 10⁵ (in Ge). By the later, fuller set of those repeats, about one in nine distances between the minima, and one in seven Huang–Rhys factors, moved by 10% or more. Searching 26 crossings in all coordinates changed their barriers by about 20% of their mean, and lowered 5 by over 0.1 eV. In a small cell, VASP's HSE06 repeated 172 sums of the two relaxation energies to 0.3% of their mean in the wider gaps, and to 0.5% in the narrower. In one more it ended in another electronic state, and was 55% higher. A barrier that rests on an extended curve is rough. Searching 61 defects again, with three times the random moves, found a lower state at 7 of their 183 stable charges (4%).", "definitions": "Q is the mass-weighted distance along the straight line from the higher charge's minimum (x = 0) to the lower's (x = 1). A charge's relaxation energy is its energy at the other's structure above its own minimum. Its phonon energy is from the cell's curvature along Q about that minimum, and its Huang–Rhys factor counts the phonons in its relaxation. A barrier on the curves is the least classical energy at which the two states meet, with the carrier at its band's edge. Tunnelling or a crossing off the line can make a real activation energy far lower, and a repulsive centre's field adds to it. Marcus's is (released − λ)²/4λ, for the mean relaxation energy λ, where the two are within twofold. A capture is inverted if it releases more than the final charge's relaxation energy. Light's energies are vertical ones, between the level and that band's edge. They're given where they lie in the gap and both charges keep the carrier on the defect, and don't show that it glows. A width is at half height, for a Gaussian. It takes one vibration along the line for all those in the cell, and so is narrower than they would give wherever soft and stiff ones both take part. A cross-section is for direct capture by many phonons alone, into one final structure, and is the coefficient over √(3kT/m), with the density-of-states mass. It leaves out capture through excited or hydrogen-like states, other vibrations, Auger capture and light, so a real one can be far larger. The carrier is taken to be in its band, though many oxides trap holes by themselves. A host's atom between the sites, with an empty site beside it, has sometimes just swung aside by about 1 Å, with its bonds whole. A small v is a vacancy.", "notes_with_values_in_HSE06_unless_they_name_another_method": ["Some of these results are doubtful; see the notes after them."], "band_gap_eV": {"HSE06": 9.56, "DD-r²SCAN": 11.71, "HISS": 10.84, "r²SCAN": 8.56}, "level_above_valence_band_eV": {"HSE06": 8.89, "DD-r²SCAN": 10.07, "HISS": 9.67, "r²SCAN": 8.04}, "distance_between_the_minima_u½Å": {"HSE06": 2.58, "DD-r²SCAN": 2.62, "HISS": 2.63, "r²SCAN": 2.57}, "longest_move_of_an_atom_Å": {"HSE06": 0.63, "DD-r²SCAN": 0.63, "HISS": 0.63, "r²SCAN": 0.63}, "part_of_each_relaxation_energy_from_ions_beyond_the_cell_eV": 0.35, "states": [{"charge": -2, "net_spin_μB": 0, "structure_in_HSE06": "A 4-fold site of O is empty. Of the host's other atoms, these have drawn together: Be–Be from 2.68 to 2.10 Å, Be–Be from 2.69 to 2.21 Å, Be–Be from 2.69 to 2.19 Å, Be–Be from 2.68 to 2.19 Å and O–Be from 2.72 to 1.71 Å, and 2 more pairs. Of the host's other atoms, these have drawn apart: Be–O from 1.65 to 2.59 Å, Be–O from 1.65 to 2.34 Å and Be–O from 1.65 to 2.48 Å.", "relaxation_energy_eV": {"HSE06": 2.22, "DD-r²SCAN": 2.33, "HISS": 2.36, "r²SCAN": 2.21}, "phonon_energy_meV": {"HSE06": 77, "DD-r²SCAN": 77, "HISS": 77, "r²SCAN": 77}, "Huang_Rhys_factor": {"HSE06": 27.0, "DD-r²SCAN": 28.0, "HISS": 29.0, "r²SCAN": 27.0}}, {"charge": -3, "net_spin_μB": 1, "structure_in_HSE06": "Of the host's other atoms, these have drawn together: Be–Be from 2.68 to 2.01 Å, Be–Be from 2.69 to 2.04 Å, Be–Be from 2.69 to 2.15 Å, Be–Be from 2.69 to 2.08 Å and Be–Be from 2.68 to 2.01 Å, and 3 more pairs. Of the host's other atoms, these have drawn apart: Be–O from 1.65 to 2.61 Å, Be–O from 1.65 to 2.35 Å, Be–O from 1.64 to 2.47 Å and Be–O from 1.65 to 2.54 Å.", "relaxation_energy_eV": {"HSE06": 1.38, "DD-r²SCAN": 1.5, "HISS": 1.48, "r²SCAN": 1.35}, "phonon_energy_meV": {"HSE06": 52, "DD-r²SCAN": 52, "HISS": 52, "r²SCAN": 52}, "Huang_Rhys_factor": {"HSE06": 22.0, "DD-r²SCAN": 25.0, "HISS": 24.0, "r²SCAN": 22.0}}], "electron_capture": {"reaction": "v_O(-2) + e⁻ → v_O(-3)", "centre": "repulsive", "energy_released_eV": {"HSE06": 0.67, "DD-r²SCAN": 1.64, "HISS": 1.18, "r²SCAN": 0.52}, "barrier_on_the_curves_eV": {"DD-r²SCAN": 0.01, "HISS": 0.03}, "Marcus's_barrier_eV": {"HSE06": 0.18, "DD-r²SCAN": 0.01, "HISS": 0.07, "r²SCAN": 0.22}, "emitted_light_eV": {"DD-r²SCAN": 0.14}, "absorbed_light_that_frees_the_carrier_eV": {"HSE06": 2.89, "DD-r²SCAN": 3.98, "HISS": 3.53, "r²SCAN": 2.72}, "doubts_on_the_cross_section": "A point charge overstates the repulsion of so heavy or weakly screened a carrier.", "direct_multiphonon_cross_section_at_300_K_cm²": {"HSE06": 5.4e-23, "DD-r²SCAN": 3.4e-21, "HISS": 2.4e-21, "r²SCAN": 5.6e-24}, "its_range_among_the_hybrids_in_decades": 1.8, "in_HSE06": {"coupling_eV_per_u½Å": 0.018, "coupling_taken_at": "v_O(-3)", "Sommerfeld_factor_at_300_K": 1.3e-06, "coefficient_at_300_K_cm³_per_s": 8.4e-16, "cross_section_cm²": {"150 K": "under 1e-24", "450 K": 7.4e-22}, "its_activation_energy_near_300_K_eV": 0.17}}, "hole_capture": {"reaction": "v_O(-3) + h⁺ → v_O(-2)", "centre": "attractive", "energy_released_eV": {"HSE06": 8.89, "DD-r²SCAN": 10.07, "HISS": 9.67, "r²SCAN": 8.04}, "barrier_on_the_curves_eV": {"HSE06": "over 2.5", "DD-r²SCAN": "over 2.5", "HISS": "over 2.5", "r²SCAN": "over 2.5"}, "Marcus's_barrier_eV": {"HSE06": "over 2.5", "DD-r²SCAN": "over 2.5", "HISS": "over 2.5", "r²SCAN": "over 2.5"}, "emitted_light_eV": {"HSE06": 6.67, "DD-r²SCAN": 7.73, "HISS": 7.31, "r²SCAN": 5.84}, "its_width_at_0_K_eV": {"HSE06": 0.71, "DD-r²SCAN": 0.72, "HISS": 0.72, "r²SCAN": 0.7}, "absorbed_light_that_frees_the_carrier_eV": {"DD-r²SCAN": 11.57}, "doubts_on_the_cross_section": "In HSE06 the capture releases over three times its relaxation energy, where one vibration gives far too little, and other routes usually take over. An attractive centre often captures much faster through its hydrogen-like states.", "direct_multiphonon_cross_section_at_300_K_cm²": {"HSE06": "under 1e-24", "DD-r²SCAN": "under 1e-24", "HISS": "under 1e-24", "r²SCAN": "under 1e-24"}, "in_HSE06": {"coupling_eV_per_u½Å": 0.0073, "coupling_taken_at": "v_O(-2)", "Sommerfeld_factor_at_300_K": 66.0}}, "agreement_between_methods": {"the_level_lies": {"in the gap's upper half": "HSE06, DD-r²SCAN, HISS and r²SCAN"}, "the_lower_barrier_on_the_curves_is": {"the electron's": "HSE06, DD-r²SCAN, HISS and r²SCAN"}, "the_electron's_capture_is": {"not inverted": "HSE06, HISS and r²SCAN", "inverted": "DD-r²SCAN"}, "the_hole's_capture_is": {"inverted": "HSE06, DD-r²SCAN, HISS and r²SCAN"}, "range_of_λ_among_the_hybrids_as_percent_of_its_mean": 6}, "atoms_in_HSE06": {"orbital_that_takes_the_carrier": "By Löwdin's projections at x = 0.5 and one k-point, which can make like atoms differ, it has 26% on Be2 (mostly s), 20% on Be1 (mostly p), 17% on Be3 (mostly s) and 8% on Be6 (mostly p), and 0% on the half of the atoms that is furthest from the defect.", "bonds_and_near_distances_that_change_most_Å_from_-2_to_-3": ["Be6–O3 1.677 → 2.466", "Be1–Be6 2.712 → 2.150", "Be3–Be6 2.637 → 2.085", "O1–Be1 1.797 → 2.080", "Be1–O2 1.808 → 2.076", "Be1–Be5 2.186 → 2.014"], "columns": "atom | place at x = 0, in Å from the defect's middle | move to x = 1, in Å | moments at x = 0 and 1, in μB", "nearest_atoms": ["Be1 | 0.93 0.53 0.12 | -0.18 -0.14 0.04 | 0.00 0.24", "Be2 | -1.22 0.72 0.50 | -0.05 0.09 -0.04 | 0.00 0.11", "Be3 | 0.02 -1.43 0.54 | 0.07 -0.06 0.01 | 0.00 0.07", "Be4 | 0.04 0.04 -1.72 | -0.04 -0.01 0.04 | 0.00 0.06", "Be5 | 0.10 0.05 2.08 | 0.05 -0.06 -0.05 | 0.00 0.07", "O1 | 2.63 -0.01 -0.04 | 0.15 0.04 -0.06 | 0.00 0.05", "O2 | 1.31 2.29 -0.03 | 0.02 0.08 0.00 | 0.00 0.02", "Be6 | 2.65 -1.52 0.53 | -0.51 0.35 0.13 | 0.00 0.07", "O3 | 4.02 -2.33 0.00 | 0.13 -0.08 -0.04 | 0.00 0.00"]}, "curves_in_HSE06": {"columns": "x | Q in u½Å | the cell's energy in eV above its own minimum, of v_O(-2) | of v_O(-3). Brackets mark a point that the curve leaves out, as one charge's electrons are changing their state there or before it, and a dash one that wasn't obtained.", "points": ["-0.55 | -1.42 | 2.676 | –", "-0.44 | -1.14 | 1.460 | (3.244)", "-0.32 | -0.82 | 0.646 | 2.299", "-0.20 | -0.52 | 0.224 | 1.685", "0.00 | 0.00 | 0.000 | 1.029", "0.17 | 0.43 | 0.104 | 0.710", "0.33 | 0.86 | 0.357 | 0.490", "0.50 | 1.29 | 0.691 | 0.314", "0.67 | 1.72 | 1.063 | 0.164", "0.83 | 2.15 | 1.454 | 0.049", "1.00 | 2.58 | 1.872 | 0.000", "1.30 | 3.34 | 2.824 | 0.245", "1.45 | 3.73 | 3.516 | 0.629", "1.63 | 4.21 | 4.662 | 1.422", "1.82 | 4.70 | 6.197 | 2.615"]}, "host_crystal": {"primitive_cell_Å": ["2.6907 0.0000 0.0000", "-1.3454 2.3303 0.0000", "0.0000 0.0000 4.3706"], "supercell_matrix": [[-3, -5, 1], [-5, -3, -1], [4, 1, -2]], "nearest_image_Å": 12.5, "means_over_directions_in_r²SCAN": {"optical_permittivity": 2.96, "static_permittivity": 6.98, "mean_longitudinal_optical_phonon_meV": 137}, "masses_of_one_band_and_valley_in_HSE06": {"electron": {"density_of_states": 0.57, "harmonic_mean": 0.57}, "hole": {"density_of_states": 1.5, "harmonic_mean": 0.88}}}, "notes_on_the_results": {"notes_with_values_in_HSE06_unless_they_name_another_method": ["At the other charge's structure v_O(-2) has a lower electronic state than the one whose values are given: by 0.05 eV in HSE06 (net spin 0 μB), 0.18 eV in DD-r²SCAN (net spin 0 μB), 0.09 eV in HISS (net spin 0 μB) and 0.13 eV in r²SCAN (net spin 0 μB).", "v_O(-3) is never the lowest charge (a negative U), by at least 0.10 eV: -2 and -4 are equal at 8.80 eV from the valence band's edge.", "In HSE06, DD-r²SCAN, HISS and r²SCAN an atom moves by over 0.6 Å, so one straight vibration describes the change only roughly."]}, "run_times": ["HSE06 relaxation and search for lower electronic states in our DFT code, 3 runs (223 atoms): 20 to 21 s each on one H100.", "HSE06 in our DFT code: both charges' relaxations, the points of both curves, and the searches for lower electronic states (223 atoms): 150 s on one H100.", "HSE06 relaxation of the perfect supercell, and band edges in the primitive cell, in our DFT code (224 atoms): 22 s on one H100.", "HSE06 electron–phonon couplings with the band edges in our DFT code (223 atoms): 95 s on one H100.", "DD-r²SCAN in our DFT code: both charges' relaxations, the points of both curves, and the searches for lower electronic states (223 atoms): 238 s on one H100.", "DD-r²SCAN relaxation of the perfect supercell, and band edges in the primitive cell, in our DFT code (224 atoms): 14 s on one H100.", "HISS in our DFT code: both charges' relaxations, the points of both curves, and the searches for lower electronic states (223 atoms): 228 s on one H100.", "HISS relaxation of the perfect supercell, and band edges in the primitive cell, in our DFT code (224 atoms): 36 s on one H100.", "r²SCAN in our DFT code: both charges' relaxations, the points of both curves, and the searches for lower electronic states (223 atoms): 753 s on 32 vCPUs (AMD EPYC 9755).", "r²SCAN relaxation of the perfect supercell, and band edges in the primitive cell, in our DFT code (224 atoms): 10 s on 32 vCPUs (AMD EPYC)."]}